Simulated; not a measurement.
{"series": "dissociative adsorption, as the reaction changes (crystal: Si; face: (001)-2×1; cover of the other sites: none; a guest atom: with one As atom just under the site; at the two atoms of one dimer (bare Si and bare Si))", "what_changes": "the reaction", "about": "These values are gathered from the members' own records, and the series may have further members that aren't given here. A pair of members is compared in the methods that have both. The methods disagree on it if two put it in opposite orders, each by more than any stated margin, and it's otherwise too close to tell if one is within that margin. Signs are counted likewise. A percentage is null where the mean size is within the margin. Agreement between methods doesn't show that they're right.", "quantities": [{"quantity": "the barrier from the lowest earlier minimum on the surface to the saddle, in eV", "methods_and_checks": ["Plane-wave PAW DFT on slabs in the DFT code, with no zero-point terms. A learned potential proposed the structures, r²SCAN+rVV10 converged them, and any other method is a single point on those. This sort of step missed our check against measurements. Against 3 measured activation energies of hydrides' and HCl's sticking on Si(001) and Ge(001), with zero-point terms added and the lowest of our mechanisms for each, r²SCAN+rVV10 was off by 0.33 eV on average (98% of their mean size), and too low in each. On the same structures the error was 0.26 eV (77%) in HSE06-D3(BJ), 0.21 eV (62%) in rev-vdW-DF2, 0.19 eV (57%) in RPBE. An apparent activation energy of sticking is only a rough measure of the saddle's energy from the gas. RPBE has no dispersion term, so can put a state that dispersion binds, as it does a large adsorbed molecule, far too high. The methods' agreement is therefore also counted without it."], "members": [{"member": "AsH₃(g) → AsH₂* + H*", "note": "Its own record lists a doubt. The program warned of one of its states in HSE06-D3(BJ) and RPBE.", "r²SCAN+rVV10": 0.64, "HSE06-D3(BJ)": 0.73, "rev-vdW-DF2": 0.63, "RPBE": 0.59}, {"member": "BH₃(g) → BH₂* + H*", "note": "Its own record lists a doubt. In its lowest product a fragment is also bonded to a further atom of the surface, and other members may have missed such a form. The program warned of one of its states in HSE06-D3(BJ).", "r²SCAN+rVV10": 0.15, "HSE06-D3(BJ)": 0.21, "rev-vdW-DF2": 0.08, "RPBE": 0.11}, {"member": "GeH₄(g) → GeH₃* + H*", "note": "Its own record lists a doubt. The program warned of one of its states in HSE06-D3(BJ) and RPBE.", "r²SCAN+rVV10": 0.42, "HSE06-D3(BJ)": 0.48, "rev-vdW-DF2": 0.45, "RPBE": 0.41}, {"member": "PH₃(g) → PH₂* + H*", "note": "Its own record lists a doubt. The program warned of one of its states in HSE06-D3(BJ).", "r²SCAN+rVV10": 0.79, "HSE06-D3(BJ)": 0.89, "rev-vdW-DF2": 0.77, "RPBE": 0.73}, {"member": "SiH₂Cl₂(g) → SiHCl₂* + H*", "r²SCAN+rVV10": 0.27, "HSE06-D3(BJ)": 0.32, "rev-vdW-DF2": 0.37, "RPBE": 0.18}, {"member": "SiH₃CH₃(g) → SiH₂CH₃* + H*", "note": "Its own record lists a doubt. The program warned of one of its states in HSE06-D3(BJ) and RPBE.", "r²SCAN+rVV10": 0.38, "HSE06-D3(BJ)": 0.48, "rev-vdW-DF2": 0.43, "RPBE": 0.24}, {"member": "SiH₄(g) → SiH₃* + H*", "note": "The program warned of one of its states in HSE06-D3(BJ) and RPBE.", "r²SCAN+rVV10": 0.34, "HSE06-D3(BJ)": 0.43, "rev-vdW-DF2": 0.42, "RPBE": 0.21}, {"member": "Si₂H₆(g) → Si₂H₅* + H*", "note": "Its own record lists a doubt. The program warned of one of its states in HSE06-D3(BJ) and RPBE.", "r²SCAN+rVV10": 0.48, "HSE06-D3(BJ)": 0.53, "rev-vdW-DF2": 0.53, "RPBE": 0.36}], "agreement": {"margin": 0.03, "all methods but RPBE": {"on_each_member's_sign": {"agree": 8, "disagree": 0}, "on_each_pair's_order": {"agree": 25, "disagree": 0, "too_close_to_tell": 3}}, "all methods": {"on_each_member's_sign": {"agree": 8, "disagree": 0}, "on_each_pair's_order": {"agree": 23, "disagree": 1, "too_close_to_tell": 4}}, "HSE06-D3(BJ) against r²SCAN+rVV10": {"on_each_member's_sign": {"agree": 8, "disagree": 0}, "on_each_pair's_order": {"agree": 27, "disagree": 0, "too_close_to_tell": 1}, "mean_difference": 0.075, "mean_absolute_difference_as_percent_of_the_mean_size": 17.3, "mean_absolute_difference_in_changes_between_members_as_percent_of_their_mean_size": 10.6}, "rev-vdW-DF2 against r²SCAN+rVV10": {"on_each_member's_sign": {"agree": 8, "disagree": 0}, "on_each_pair's_order": {"agree": 25, "disagree": 0, "too_close_to_tell": 3}, "mean_difference": 0.0262, "mean_absolute_difference_as_percent_of_the_mean_size": 11.8, "mean_absolute_difference_in_changes_between_members_as_percent_of_their_mean_size": 27.8}, "RPBE against r²SCAN+rVV10": {"on_each_member's_sign": {"agree": 8, "disagree": 0}, "on_each_pair's_order": {"agree": 25, "disagree": 1, "too_close_to_tell": 2}, "mean_difference": -0.08, "mean_absolute_difference_as_percent_of_the_mean_size": 18.4, "mean_absolute_difference_in_changes_between_members_as_percent_of_their_mean_size": 23.6}}}, {"quantity": "the largest rise on the whole way from the reactants to the products, any desorption included, in eV", "methods_and_checks": ["Plane-wave PAW DFT on slabs in the DFT code, with no zero-point terms. A learned potential proposed the structures, r²SCAN+rVV10 converged them, and any other method is a single point on those. This sort of step missed our check against measurements. Against 3 measured activation energies of hydrides' and HCl's sticking on Si(001) and Ge(001), with zero-point terms added and the lowest of our mechanisms for each, r²SCAN+rVV10 was off by 0.33 eV on average (98% of their mean size), and too low in each. On the same structures the error was 0.26 eV (77%) in HSE06-D3(BJ), 0.21 eV (62%) in rev-vdW-DF2, 0.19 eV (57%) in RPBE. An apparent activation energy of sticking is only a rough measure of the saddle's energy from the gas. RPBE has no dispersion term, so can put a state that dispersion binds, as it does a large adsorbed molecule, far too high. The methods' agreement is therefore also counted without it."], "members": [{"member": "AsH₃(g) → AsH₂* + H*", "note": "Its own record lists a doubt. The program warned of one of its states in HSE06-D3(BJ) and RPBE.", "r²SCAN+rVV10": 0.64, "HSE06-D3(BJ)": 0.73, "rev-vdW-DF2": 0.63, "RPBE": 0.59}, {"member": "BH₃(g) → BH₂* + H*", "note": "Its own record lists a doubt. In its lowest product a fragment is also bonded to a further atom of the surface, and other members may have missed such a form. The program warned of one of its states in HSE06-D3(BJ).", "r²SCAN+rVV10": 0.15, "HSE06-D3(BJ)": 0.21, "rev-vdW-DF2": 0.08, "RPBE": 0.11}, {"member": "GeH₄(g) → GeH₃* + H*", "note": "Its own record lists a doubt. The program warned of one of its states in HSE06-D3(BJ) and RPBE.", "r²SCAN+rVV10": 0.42, "HSE06-D3(BJ)": 0.48, "rev-vdW-DF2": 0.45, "RPBE": 0.41}, {"member": "PH₃(g) → PH₂* + H*", "note": "Its own record lists a doubt. The program warned of one of its states in HSE06-D3(BJ).", "r²SCAN+rVV10": 0.79, "HSE06-D3(BJ)": 0.89, "rev-vdW-DF2": 0.77, "RPBE": 0.73}, {"member": "SiH₂Cl₂(g) → SiHCl₂* + H*", "r²SCAN+rVV10": 0.27, "HSE06-D3(BJ)": 0.32, "rev-vdW-DF2": 0.37, "RPBE": 0.49}, {"member": "SiH₃CH₃(g) → SiH₂CH₃* + H*", "note": "Its own record lists a doubt. The program warned of one of its states in HSE06-D3(BJ) and RPBE.", "r²SCAN+rVV10": 0.38, "HSE06-D3(BJ)": 0.48, "rev-vdW-DF2": 0.43, "RPBE": 0.38}, {"member": "SiH₄(g) → SiH₃* + H*", "note": "The program warned of one of its states in HSE06-D3(BJ) and RPBE.", "r²SCAN+rVV10": 0.34, "HSE06-D3(BJ)": 0.43, "rev-vdW-DF2": 0.42, "RPBE": 0.42}, {"member": "Si₂H₆(g) → Si₂H₅* + H*", "note": "Its own record lists a doubt. The program warned of one of its states in HSE06-D3(BJ) and RPBE.", "r²SCAN+rVV10": 0.48, "HSE06-D3(BJ)": 0.53, "rev-vdW-DF2": 0.53, "RPBE": 0.55}], "agreement": {"margin": 0.03, "all methods but RPBE": {"on_each_member's_sign": {"agree": 8, "disagree": 0}, "on_each_pair's_order": {"agree": 25, "disagree": 0, "too_close_to_tell": 3}}, "all methods": {"on_each_member's_sign": {"agree": 8, "disagree": 0}, "on_each_pair's_order": {"agree": 22, "disagree": 4, "too_close_to_tell": 2}}, "HSE06-D3(BJ) against r²SCAN+rVV10": {"on_each_member's_sign": {"agree": 8, "disagree": 0}, "on_each_pair's_order": {"agree": 27, "disagree": 0, "too_close_to_tell": 1}, "mean_difference": 0.075, "mean_absolute_difference_as_percent_of_the_mean_size": 17.3, "mean_absolute_difference_in_changes_between_members_as_percent_of_their_mean_size": 10.6}, "rev-vdW-DF2 against r²SCAN+rVV10": {"on_each_member's_sign": {"agree": 8, "disagree": 0}, "on_each_pair's_order": {"agree": 25, "disagree": 0, "too_close_to_tell": 3}, "mean_difference": 0.0262, "mean_absolute_difference_as_percent_of_the_mean_size": 11.8, "mean_absolute_difference_in_changes_between_members_as_percent_of_their_mean_size": 27.8}, "RPBE against r²SCAN+rVV10": {"on_each_member's_sign": {"agree": 8, "disagree": 0}, "on_each_pair's_order": {"agree": 22, "disagree": 4, "too_close_to_tell": 2}, "mean_difference": 0.0262, "mean_absolute_difference_as_percent_of_the_mean_size": 15.3, "mean_absolute_difference_in_changes_between_members_as_percent_of_their_mean_size": 43.4}}}, {"quantity": "the saddle's energy from the gas, in eV", "methods_and_checks": ["Plane-wave PAW DFT on slabs in the DFT code, with no zero-point terms. A learned potential proposed the structures, r²SCAN+rVV10 converged them, and any other method is a single point on those. This sort of step missed our check against measurements. Against 3 measured activation energies of hydrides' and HCl's sticking on Si(001) and Ge(001), with zero-point terms added and the lowest of our mechanisms for each, r²SCAN+rVV10 was off by 0.33 eV on average (98% of their mean size), and too low in each. On the same structures the error was 0.26 eV (77%) in HSE06-D3(BJ), 0.21 eV (62%) in rev-vdW-DF2, 0.19 eV (57%) in RPBE. An apparent activation energy of sticking is only a rough measure of the saddle's energy from the gas. RPBE has no dispersion term, so can put a state that dispersion binds, as it does a large adsorbed molecule, far too high. The methods' agreement is therefore also counted without it."], "members": [{"member": "AsH₃(g) → AsH₂* + H*", "note": "Its own record lists a doubt. The program warned of one of its states in HSE06-D3(BJ).", "r²SCAN+rVV10": -0.32, "HSE06-D3(BJ)": -0.41, "rev-vdW-DF2": -0.2, "RPBE": 0.21}, {"member": "BH₃(g) → BH₂* + H*", "note": "Its own record lists a doubt. In its lowest product a fragment is also bonded to a further atom of the surface, and other members may have missed such a form. The program warned of one of its states in HSE06-D3(BJ).", "r²SCAN+rVV10": -1.9, "HSE06-D3(BJ)": -1.83, "rev-vdW-DF2": -1.68, "RPBE": -1.34}, {"member": "GeH₄(g) → GeH₃* + H*", "note": "Its own record lists a doubt. The program warned of one of its states in HSE06-D3(BJ) and RPBE.", "r²SCAN+rVV10": -0.01, "HSE06-D3(BJ)": -0.04, "rev-vdW-DF2": 0.05, "RPBE": 0.41}, {"member": "PH₃(g) → PH₂* + H*", "note": "Its own record lists a doubt. The program warned of one of its states in HSE06-D3(BJ).", "r²SCAN+rVV10": -0.46, "HSE06-D3(BJ)": -0.47, "rev-vdW-DF2": -0.33, "RPBE": 0.08}, {"member": "SiH₂Cl₂(g) → SiHCl₂* + H*", "note": "The program warned of one of its states in HSE06-D3(BJ).", "r²SCAN+rVV10": -0.17, "HSE06-D3(BJ)": -0.37, "rev-vdW-DF2": -0.04, "RPBE": 0.49}, {"member": "SiH₃CH₃(g) → SiH₂CH₃* + H*", "note": "Its own record lists a doubt. The program warned of one of its states in HSE06-D3(BJ) and RPBE.", "r²SCAN+rVV10": -0.18, "HSE06-D3(BJ)": -0.22, "rev-vdW-DF2": -0.08, "RPBE": 0.38}, {"member": "SiH₄(g) → SiH₃* + H*", "note": "On a finer k-mesh, r²SCAN+rVV10 gives -0.08 eV. The program warned of one of its states in HSE06-D3(BJ) and RPBE.", "r²SCAN+rVV10": -0.04, "HSE06-D3(BJ)": -0.06, "rev-vdW-DF2": 0.06, "RPBE": 0.42}, {"member": "Si₂H₆(g) → Si₂H₅* + H*", "note": "Its own record lists a doubt. The program warned of one of its states in HSE06-D3(BJ) and RPBE.", "r²SCAN+rVV10": -0.1, "HSE06-D3(BJ)": -0.23, "rev-vdW-DF2": -0.04, "RPBE": 0.55}], "agreement": {"margin": 0.03, "all methods but RPBE": {"on_each_member's_sign": {"agree": 6, "disagree": 2}, "on_each_pair's_order": {"agree": 24, "disagree": 1, "too_close_to_tell": 3}}, "all methods": {"on_each_member's_sign": {"agree": 1, "disagree": 7}, "on_each_pair's_order": {"agree": 19, "disagree": 5, "too_close_to_tell": 4}}, "HSE06-D3(BJ) against r²SCAN+rVV10": {"on_each_member's_sign": {"agree": 7, "disagree": 0, "too_close_to_tell": 1}, "on_each_pair's_order": {"agree": 25, "disagree": 0, "too_close_to_tell": 3}, "mean_difference": -0.0563, "mean_absolute_difference_as_percent_of_the_mean_size": 18.6, "mean_absolute_difference_in_changes_between_members_as_percent_of_their_mean_size": 16.9}, "rev-vdW-DF2 against r²SCAN+rVV10": {"on_each_member's_sign": {"agree": 6, "disagree": 1, "too_close_to_tell": 1}, "on_each_pair's_order": {"agree": 25, "disagree": 0, "too_close_to_tell": 3}, "mean_difference": 0.115, "mean_absolute_difference_as_percent_of_the_mean_size": 28.9, "mean_absolute_difference_in_changes_between_members_as_percent_of_their_mean_size": 9.9}, "RPBE against r²SCAN+rVV10": {"on_each_member's_sign": {"agree": 1, "disagree": 6, "too_close_to_tell": 1}, "on_each_pair's_order": {"agree": 21, "disagree": 4, "too_close_to_tell": 3}, "mean_difference": 0.547, "mean_absolute_difference_as_percent_of_the_mean_size": 137.7, "mean_absolute_difference_in_changes_between_members_as_percent_of_their_mean_size": 17.1}}}, {"quantity": "the adsorption energy, in eV", "methods_and_checks": ["Plane-wave PAW DFT on slabs in the DFT code, with no zero-point terms. A learned potential proposed the structures, r²SCAN+rVV10 converged them, and any other method is a single point on those. This sort of step missed our check against measurements. Against 3 measured activation energies of hydrides' and HCl's sticking on Si(001) and Ge(001), with zero-point terms added and the lowest of our mechanisms for each, r²SCAN+rVV10 was off by 0.33 eV on average (98% of their mean size), and too low in each. On the same structures the error was 0.26 eV (77%) in HSE06-D3(BJ), 0.21 eV (62%) in rev-vdW-DF2, 0.19 eV (57%) in RPBE. An apparent activation energy of sticking is only a rough measure of the saddle's energy from the gas. RPBE has no dispersion term, so can put a state that dispersion binds, as it does a large adsorbed molecule, far too high. The methods' agreement is therefore also counted without it."], "members": [{"member": "AsH₃(g) → AsH₂* + H*", "note": "Its own record lists a doubt. The program warned of one of its states in HSE06-D3(BJ) and RPBE.", "r²SCAN+rVV10": -0.97, "HSE06-D3(BJ)": -1.14, "rev-vdW-DF2": -0.83, "RPBE": -0.38}, {"member": "BH₃(g) → BH₂* + H*", "note": "Its own record lists a doubt. In its lowest product a fragment is also bonded to a further atom of the surface, and other members may have missed such a form. The program warned of one of its states in HSE06-D3(BJ).", "r²SCAN+rVV10": -2.05, "HSE06-D3(BJ)": -2.04, "rev-vdW-DF2": -1.75, "RPBE": -1.46}, {"member": "GeH₄(g) → GeH₃* + H*", "note": "Its own record lists a doubt. The program warned of one of its states in HSE06-D3(BJ).", "r²SCAN+rVV10": -0.43, "HSE06-D3(BJ)": -0.53, "rev-vdW-DF2": -0.4, "RPBE": 0.14}, {"member": "PH₃(g) → PH₂* + H*", "note": "Its own record lists a doubt. The program warned of one of its states in HSE06-D3(BJ).", "r²SCAN+rVV10": -1.25, "HSE06-D3(BJ)": -1.36, "rev-vdW-DF2": -1.1, "RPBE": -0.66}, {"member": "SiH₂Cl₂(g) → SiHCl₂* + H*", "note": "The program warned of one of its states in HSE06-D3(BJ).", "r²SCAN+rVV10": -0.45, "HSE06-D3(BJ)": -0.69, "rev-vdW-DF2": -0.41, "RPBE": 0.31}, {"member": "SiH₃CH₃(g) → SiH₂CH₃* + H*", "note": "Its own record lists a doubt. The program warned of one of its states in HSE06-D3(BJ).", "r²SCAN+rVV10": -0.56, "HSE06-D3(BJ)": -0.7, "rev-vdW-DF2": -0.51, "RPBE": 0.14}, {"member": "SiH₄(g) → SiH₃* + H*", "note": "On a finer k-mesh, r²SCAN+rVV10 gives -0.42 eV. The program warned of one of its states in HSE06-D3(BJ).", "r²SCAN+rVV10": -0.38, "HSE06-D3(BJ)": -0.48, "rev-vdW-DF2": -0.35, "RPBE": 0.21}, {"member": "Si₂H₆(g) → Si₂H₅* + H*", "note": "Its own record lists a doubt. The program warned of one of its states in HSE06-D3(BJ).", "r²SCAN+rVV10": -0.58, "HSE06-D3(BJ)": -0.76, "rev-vdW-DF2": -0.57, "RPBE": 0.19}], "agreement": {"margin": 0.03, "all methods but RPBE": {"on_each_member's_sign": {"agree": 8, "disagree": 0}, "on_each_pair's_order": {"agree": 25, "disagree": 0, "too_close_to_tell": 3}}, "all methods": {"on_each_member's_sign": {"agree": 3, "disagree": 5}, "on_each_pair's_order": {"agree": 21, "disagree": 4, "too_close_to_tell": 3}}, "HSE06-D3(BJ) against r²SCAN+rVV10": {"on_each_member's_sign": {"agree": 8, "disagree": 0}, "on_each_pair's_order": {"agree": 25, "disagree": 0, "too_close_to_tell": 3}, "mean_difference": -0.129, "mean_absolute_difference_as_percent_of_the_mean_size": 15.7, "mean_absolute_difference_in_changes_between_members_as_percent_of_their_mean_size": 13.8}, "rev-vdW-DF2 against r²SCAN+rVV10": {"on_each_member's_sign": {"agree": 8, "disagree": 0}, "on_each_pair's_order": {"agree": 26, "disagree": 0, "too_close_to_tell": 2}, "mean_difference": 0.0937, "mean_absolute_difference_as_percent_of_the_mean_size": 11.2, "mean_absolute_difference_in_changes_between_members_as_percent_of_their_mean_size": 17.1}, "RPBE against r²SCAN+rVV10": {"on_each_member's_sign": {"agree": 3, "disagree": 5}, "on_each_pair's_order": {"agree": 22, "disagree": 2, "too_close_to_tell": 4}, "mean_difference": 0.645, "mean_absolute_difference_as_percent_of_the_mean_size": 77.4, "mean_absolute_difference_in_changes_between_members_as_percent_of_their_mean_size": 14.9}}}, {"quantity": "the reaction energy, in eV"}]}